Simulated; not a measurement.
{"formula": "BN", "space_group": "F-43m", "property": "the optical frequencies, with the atoms that move in each", "method": {"name": "lattice dynamics at Γ, starting from the crystal as relaxed in HSE06+D3", "program": "our DFT code", "run_in": "HSE06+D3", "as_run": ["Our DFT code calculated the vibrations at Γ by perturbation theory in HSE06+D3, for the relaxed crystal."], "in_general": "The harmonic frequencies at the zone centre of the primitive cell are calculated in the ground state's own method and magnetic order, for a metal or an insulator. They leave out the longitudinal shift, anharmonicity and the rest of the zone, so they can't show that a crystal is stable. Against 15 or more crystals' measurements, r²SCAN's and HSE06's highest frequency was typically 2 or 3% off, more if soft. Our DFT code gives the force constants, or VASP the forces on displaced atoms, from which our own scripts take them. The scripts impose the crystal's symmetry and the acoustic sum rule, and find the modes."}, "notes": ["Our DFT code calculated the vibrations at Γ by perturbation theory in HSE06+D3, for the relaxed crystal."], "values": {"lowest_optical_vibration_at_Γ_in_cm⁻¹": 1100, "highest_vibration_at_Γ_without_the_longitudinal_shift_in_cm⁻¹": 1100}, "structure": {"cell": {"a": 3.58}, "sites": [["B", "4a", 0, 0, 0], ["N", "4c", 0.25, 0.25, 0.25]], "relaxed_in": "HSE06+D3", "starting_structure": "a measured one from the Crystallography Open Database"}, "notes_on_the_results": {"notes": ["Optical vibrations at Γ in cm⁻¹: 1100 (×3). Its kinetic energy is 56% B and 44% N. In a polar crystal these are the transverse frequencies.", "Each element's frequency in cm⁻¹, if one of its atoms moved in every primitive cell, all in step, with the other atoms held, as a root mean square over sites and directions: B 826 and N 726. That leaves out the forces between an atom and its own copies, the nearest 2.5 Å away, so an atom that moved alone could be far faster. The root mean square of all the frequencies at Γ, with the three acoustic ones as zero, is 778 cm⁻¹."]}, "run_times": {"this_calculation": ["Our DFT code, HSE06+D3 DFPT Γ-point phonons with their ground state (2 atoms, 9×9×9 k-mesh): 9 s on 16 vCPUs (Intel Xeon)."]}}